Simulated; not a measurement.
{"formula": "MgBe2Te3", "space_group": "Cc", "property": "point defect", "of": {"defect": "Al on Mg's site"}, "method": {"name": "HSE06 supercell at one k-point, with the atoms held where r²SCAN+rVV10 left them after a search in PBEsol, and corrected for its size", "program": "VASP 6.6.1, with our DFT code for the band gap and the permittivities, and pydefect 0.10.1 for the correction"}, "notes": ["Charges from +1 to −1 were calculated, in a supercell of 48 atoms whose images lie 11.0 Å apart. There, at one mean-value k-point, away from Γ, VASP relaxed twelve defect structures with PBEsol, and then, with r²SCAN+rVV10, the best at each charge that the defect held. A relaxation stops, often at its first step in the second functional, once it is predicted to gain under 4 meV more in the first or 8 meV in the second, and that gain is counted. One that runs out of steps may have up to 50 meV left. The size correction (after Kumagai and Oba) uses a static permittivity of 8.2 to 8.3 by axis.", "Only the nearest neighbours are listed, so longer bonds may be left out.", "The remaining notes are on the crystal's structure and ground state.", "The gap in r²SCAN+rVV10 is typically 20 to 30% too narrow, by our tests.", "With spin–orbit coupling a gap in r²SCAN+rVV10 is usually too narrow, so it needn't be nearer the real one than the gap without."], "caution": "Some of these results are doubtful; see the notes after them.", "values": {"host_band_gap_eV": 2.76, "stable_charges": null, "transition_levels": [{"charges": "+1/-1", "above_valence_band_eV": null, "below_conduction_band_eV": null}]}, "structure": {"cell": {"a": 7.219, "b": 12.614, "c": 7.152, "beta": 108.58}, "sites": [["Mg", "4a", 0, 0.0862, 0], ["Be", "4a", 0.0011, 0.4165, 0.9937], ["Be", "4a", 0.497, 0.2427, 0.9929], ["Te", "4a", 0.3554, 0.3986, 0.0976], ["Te", "4a", 0.3602, 0.233, 0.6262], ["Te", "4a", 0.4034, 0.08, 0.1295]], "relaxed_in": "r²SCAN+rVV10", "starting_structure": "a calculated one from the Alexandria database"}, "ground_state": {"method": "r²SCAN+rVV10", "program": "our DFT code", "energy_above_hull_meV_per_atom": 45, "magnetic_order": "none"}, "notes_on_the_results": {"notes": ["VASP then ran HSE06 on four of the defect's structures and on the perfect cell, with the atoms held. Those are the states that were stable in r²SCAN or might become so, and the hybrid hasn't tested any other charge. The valence-band top is the perfect cell's highest level, moved by r²SCAN's step from its k-point to the true top, and the gap of 2.8 eV is HSE06's by our DFT code. These values leave out spin–orbit coupling, which narrows the ground state's gap by 0.26 eV.", "As the Fermi level rises through the gap, the defect's charge seems to go from +1 to −1. (+1/−1) isn't settled: at a charge of 0, the study in r²SCAN, with self-interaction taken out, traps its electron, and the hybrid binds it less than that study does, and by under 0.6 eV if at all, on a structure from that study. Whatever that state's energy, the charges +1 and −1 cross 2.39 eV above the valence-band top and 0.37 eV below the conduction-band bottom, so the donor level is at least that deep. The charge of −1 may not be stable at all, since the state at a charge of 0 may lie lower.", "Counting from the valence-band top, the study from r²SCAN+rVV10's energies, in the same gap, has (+1/0) at 2.31 eV; (0/−1) unsettled at 2.55 eV. That study's energy at a charge of 0 isn't plain r²SCAN's, whose self-interaction tends to spread a carrier. The trapped electron's energy is taken from its orbital, as calculated in the same structure without that carrier. Not all of that study's levels are settled.", "At a charge of +1, it has 4 Te at 2.62 to 2.66 Å, where Mg had 4 Te at 2.74 to 2.76 Å. At a charge of −1, it has 3 Te at 2.77 to 2.86 Å, 1 Mg at 2.92 Å and 2 Be at 2.92 to 3.04 Å, where Mg had 4 Te at 2.74 to 2.76 Å (of which 1 Te is now 4.07 Å away), and lies 1.6 Å off the site.", "With self-interaction taken out, the study in r²SCAN traps an electron 0.44 eV from the conduction-band bottom, at a charge of 0. Methods can differ by half an eV or more on such a carrier, even on one structure.", "These further numbers aren't settled. A state at a charge of 0 isn't counted, since a carrier is bound less than in r²SCAN with its self-interaction taken out. If it is counted, then by HSE06's own states, at +1, 0 and −1, the metastable (+1/0) lies 0.30 eV below the conduction-band bottom.", "HSE06 often makes so wide a gap too narrow, by a few tenths of an eV or, in the widest, by over 2 eV, so levels may lie further from one edge or both than is given, and one just inside the true gap may be missed."], "on_the_method": {"known_error": "Twenty donors' levels were 0.13 eV from measured ones on average, but the eight deeper than 0.1 eV were 0.3 off and the worst 1.2."}}, "run_times": {"this_property": ["Our DFT code, r²SCAN single point, 2 runs (12 atoms): 15 s (36 k-points) and 30 s (135 k-points) on 4 vCPUs (AMD EPYC).", "Our DFT code, r²SCAN single point with band energies (12 atoms, 36 k-points, bands at 79 k-points): 15 s on 16 vCPUs (AMD EPYC).", "Our DFT code, r²SCAN single point with band energies, 2 runs (12 atoms, 36 k-points): 17 s (bands at 8 k-points) and 21 s (bands at 20 k-points) on 4 vCPUs (AMD EPYC).", "Our DFT code, HSE06 single point with band energies (12 atoms, 36 k-points, bands at 1 k-point): 4.2 min on 16 vCPUs (Intel Xeon).", "Our DFT code, r²SCAN single point with band energies (12 atoms, 4×4×4 k-mesh, bands at 4 k-points): 16 s on 4 vCPUs (Intel Xeon 6975P-C).", "Our DFT code, r²SCAN DFPT Γ-point phonons, permittivity and Born charges with their ground state (12 atoms, 60 k-points, further k-points of its own for the field's response): 6.7 min on 4 vCPUs (Intel Xeon Platinum 8488C).", "pydefect, finite-size charge corrections, 17 runs: 1 to 3 s each on 4 vCPUs, summing to 34 s.", "Its runs, timed or not, include those on the perfect crystal, and the semilocal search for the defect's structures."]}}